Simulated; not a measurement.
{"formula": "RbLiNp2S4", "space_group": "Cmcm", "property": "electric field gradients and quadrupole couplings", "method": {"name": "r²SCAN", "program": "dft", "known_error": "In our tests on 74 crystals, none a known magnet or with a U, 83 quadrupole couplings lay typically 10% from the measured ones, but small ones can be far off, and in four salts with nearly degenerate d orbitals Fe's Mössbauer splittings were mostly 1.6 to 3 times too large."}, "notes": ["The gradients are for atoms at rest. Vzz is the tensor's principal value of largest size. A coupling is the size of eQVzz/h, for the isotope's tabulated quadrupole moment Q (Stone, IAEA, INDC(NDS)-0833, 2021). A site's number counts its element's sites in the structure's order.", "Spin–orbit coupling is left out, which can move the gradients at and beside Np. In our tests it moved some heavy elements' by next to nothing, and Bi's in Bi₂Se₃ by over half.", "The gradients are those of the magnetic state, whose order, uneven filling of the orbitals or slight distortion can give a site a gradient or an asymmetry that the structure's symmetry forbids. Where it makes a site's atoms differ, the largest is given. An NQR line leaves out the hyperfine field of that order, which would split it.", "The remaining notes are on the crystal's structure and ground state.", "A partly filled 5f shell has several states in r²SCAN, and a calculation can end in one that is up to 0.1 eV per atom above the lowest, with another gap and another ranking of the magnetic orders.", "The ground state's moments on neptunium are the spins alone, without the orbital moments that spin–orbit coupling brings. The real moments on neptunium, and their order, may be quite different, or they may vanish.", "r²SCAN puts the filled 5f levels of neptunium too high and the empty ones too low, so the real gap may be much wider than r²SCAN's.", "r²SCAN can choose the wrong magnetic order, or give one to a crystal that really has none."], "caution": "The crystal's structure or ground state is in some doubt; see the notes after the results.", "structure": {"cell": {"a": 4.156, "b": 13.938, "c": 14.189}, "sites": [["Rb", "4c", 0, 0.1061, 0.25], ["Li", "4c", 0, 0.8323, 0.25], ["Np", "8f", 0, 0.3672, 0.059], ["S", "4a", 0, 0, 0], ["S", "4c", 0, 0.4195, 0.25], ["S", "8f", 0, 0.2588, 0.6076]], "relaxed_in": "r²SCAN", "starting_structure": "a calculated one from the Alexandria database"}, "values": {"sites": {"Rb": {"Vzz_1e21_V_per_m2": -1.69, "asymmetry": 0.28, "isotope": "87Rb", "quadrupole_coupling_size_MHz": 5.46, "highest_NQR_line_MHz": 2.76}, "Li": {"Vzz_1e21_V_per_m2": -0.069, "asymmetry": 0.1, "Vzz_axis": "along a", "isotope": "7Li", "quadrupole_coupling_size_MHz": 0.067, "highest_NQR_line_MHz": 0.033}, "Np": {"Vzz_1e21_V_per_m2": null}, "S1": {"Vzz_1e21_V_per_m2": 1.57, "asymmetry": 0.28, "isotope": "33S", "quadrupole_coupling_size_MHz": 2.63, "highest_NQR_line_MHz": 1.33}, "S2": {"Vzz_1e21_V_per_m2": 0.06, "asymmetry": 0.64, "isotope": "33S", "quadrupole_coupling_size_MHz": 0.1, "highest_NQR_line_MHz": 0.053}, "S3": {"Vzz_1e21_V_per_m2": 0.42, "asymmetry": 0.01, "isotope": "33S", "quadrupole_coupling_size_MHz": 0.713, "highest_NQR_line_MHz": 0.357}}}, "ground_state": {"method": "r²SCAN", "program": "dft", "energy_above_hull_meV_per_atom": 0, "magnetic_order": "antiferromagnetic", "kind_of_order_is_decided_in_this_method": false}, "notes_on_the_results": {"notes": ["In 10²¹ V/m², Vzz comes out as +5.05 (asymmetry 0.31) at Np. That isn't given as a value, since the f shell may be partly filled, and this calculation can't be relied on for which of its orbitals are filled.", "The remaining notes are on the crystal's structure and ground state.", "Its orders lie further apart than couplings of spins could put them, mostly by their fillings of the 5f orbitals, so the order is in doubt."]}, "run_times": {"this_property": ["r²SCAN single point with electric field gradients (16 atoms, 96 k-points, spin-polarised): 2.0 min on 16 vCPUs (Intel Xeon)."]}}